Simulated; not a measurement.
{"formula": "Sc2AuZn3", "space_group": "Fmmm", "property": "plasma frequency and Fermi velocity", "method": {"name": "r²SCAN", "program": "The DFT code and BoltzTraP2 26.3.1", "known_error": "In our tests on 28 metals, its plasma frequencies missed the measured ones by 13% in the median and were mostly too high, most of all in the magnets Fe and FeSn, at 1.7 and 2.6 times the measured."}, "notes": ["BoltzTraP2 interpolated the bands from 1152 irreducible k-points. The sums over the Fermi surface are at 300 K, without spin–orbit coupling. The plasma frequency is Drude's, unscreened. All electrons are taken to have one mean free path λ, which isn't calculated. Correlations that make electrons heavier are left out."], "structure": {"cell": {"a": 6.296, "b": 8.762, "c": 15.172}, "sites": [["Sc", "8f", 0.25, 0.25, 0.25], ["Sc", "8g", 0.247, 0, 0], ["Au", "8i", 0, 0, 0.1665], ["Zn", "8i", 0, 0, 0.3367], ["Zn", "16m", 0, 0.245, 0.4186]], "relaxed_in": "r²SCAN", "starting_structure": "a calculated one from the Alexandria database"}, "values": {"plasma_frequency_eV": 4.63, "rms_fermi_velocity_1e5_m_per_s": 5.69, "resistivity_times_mean_free_path_1e-16_ohm_m2": 13.7, "lowest_plasma_frequency_eV": 3.81, "highest_plasma_frequency_eV": 5.9, "resistivity_times_mean_free_path_along_best_axis_1e-16_ohm_m2": 8.68, "resistivity_times_mean_free_path_along_worst_axis_1e-16_ohm_m2": 19.6}, "ground_state": {"method": "r²SCAN", "program": "dft", "energy_above_hull_meV_per_atom": 1, "magnetic_order": "none"}, "notes_on_the_results": {"notes": ["The plasma frequency is 5.90 eV along a, 3.87 along c and 3.81 along b, with a root mean square of 4.63. On their own k-mesh, these sums have 0.44 states per eV and atom at the Fermi level.", "The resistivity times λ is 8.68 × 10⁻¹⁶ Ω m² along a, 18.9 along b and 19.6 along c, with a harmonic mean of 13.7."]}, "run_times": {"this_property": ["r²SCAN single point with band energies, 7 runs (12 atoms, 240 k-points): from 8 s (bands at 70 k-points) to 45 s (bands at 1,152 k-points) on 16 vCPUs (AMD EPYC), summing to 2.7 min.", "BoltzTraP2, band interpolation and Boltzmann transport, 4 runs (12 atoms, 8 bands): from 5 s (70 irreducible k-points) to 16 s (1,152 irreducible k-points) on 4 vCPUs (AMD EPYC), summing to 38 s.", "Together these used 46 vCPU-minutes."]}}